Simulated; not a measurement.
{"formula": "MnRhTaO6", "space_group": "P4_2nm", "property": "a calculation that gave no result", "of": {"calculation": "magnetocrystalline anisotropy", "settings": {"functional": "r2SCAN", "self-consistent": false}}, "method": {"name": "magnetocrystalline anisotropy, for the crystal as relaxed in r²SCAN+U (U = 1.7 eV on Mn)", "program": "dft"}, "notes": ["The remaining notes are on the crystal's structure and ground state.", "In our tests on oxides, the gap in r²SCAN with a U missed measured ones by 0.5 eV on average, and was about as often too wide as too narrow.", "r²SCAN+U can choose the wrong magnetic order, or give one to a crystal that really has none."], "structure": {"cell": {"a": 4.61, "c": 8.92}, "sites": [["Mn", "2a", 0, 0, 0], ["Rh", "2a", 0, 0, 0.3366], ["Ta", "2a", 0, 0, 0.6613], ["O", "4c", 0.1928, 0.1928, 0.1602], ["O", "4c", 0.1896, 0.1896, 0.8365], ["O", "4c", 0.2099, 0.2099, 0.5064]], "relaxed_in": "r²SCAN+U (U = 1.7 eV on Mn)", "starting_structure": "a calculated one from the Alexandria database"}, "ground_state": {"method": "r²SCAN+U", "program": "dft", "energy_above_hull_meV_per_atom": 22, "magnetic_order": "antiferromagnetic"}, "notes_on_the_results": {"notes": ["The anisotropy is not settled, since the spins' response to spin–orbit coupling comes out unstable. An unstable response may be the method's fault, or the calculated collinear order may be no minimum."]}, "run_times": {"this_calculation": ["r²SCAN single point with force-theorem magnetic anisotropy, stopped by an error, 3 runs (36 atoms, 54 k-points, spin-polarised): 3.2 to 6.6 min each on 16 vCPUs (Intel Xeon), summing to 14 min."]}}